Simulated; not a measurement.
{"property": "XPS core-level shifts at a defect", "host": "silicon", "formula": "Si", "space_group": "Fd-3m", "defect": "Ga on a site of Si next to Pt on a site of Si", "symbol": "Ga_Si–Pt_Si(-1)", "charge": -1, "series": ["Core-level shifts of Ga in silicon", "Core-level shifts of the host's atoms around a guest on a site of Si next to Pt on a site of Si in silicon"], "method": "Every value is calculated by DFT, and not measured, in the plane-wave PAW program VASP 6.6.1. The cell has 216 sites, on a lattice from r²SCAN in our DFT code, with one mean-value k-point, a cutoff of 410 eV, a finer grid for the density than usual and the PAW files Ga_d_GW, Pt and Si_GW. The start is the lowest state of this charge in an earlier search of many sites, shapes and spins, in r²SCAN and HSE06. Its relaxation is in the meta-GGA r²SCAN, as a closed shell. That state's bonds, charges and core levels are used to choose at most three atoms, within 5.5 Å of the defect. On that structure, r²SCAN, the screened hybrid HSE06 and the GGA PBEsol give each one's binding energy as the difference of two total energies (ΔSCF), without and with a whole core hole. Its electron leaves the cell, the valence electrons relax, and the atoms and the other core electrons are held. The hole has no spin, and there is no spin–orbit coupling. Such an energy holds a constant of the PAW file, so only its shift is given, from a reference in the same supercell. Our own code aligns each cell with the perfect one by its far atoms' core levels, and takes out the potential of a charged defect's images, as Kumagai and Oba's point charges (Phys. Rev. B 89, 195205) in the crystal's calculated static permittivity. The warm-ups start from neutral atoms' density, which in a charged cell draws a harmless warning from VASP's mixer (BRMIX).", "definitions": "A positive shift is to a higher binding energy. It's that between two peaks of one sample, with one Fermi level, in the limit of few defects. A defect that moves the Fermi level also moves all the peaks together, which isn't counted. A charged defect's own potential is counted, with no screening by free carriers or by a nearby defect of the other sign. The initial-state part is from the Kohn–Sham core level in the ground state, and the screening part is the rest, which is negative where the electrons screen the hole better than at the reference. The final state is the one that an SCF with a closed shell reached, and there are no satellites, widths or intensities. Few atoms lie beside a dilute defect, so a shift doesn't show that its peak could be seen. A small v is a vacancy.", "lab_check": "This method missed its lab check, whose mark was a mean miss of 25%. On 36 shifts of a host's atom with one or two known bonds changed, r²SCAN's mean miss was 0.63 eV, or 56% of the measured shifts' mean size (59% in HSE06 and 52% in PBEsol). Of the 34 that were measured at 0.3 eV or more, it gave 33 the right sign and 1 almost no shift, but it gave the smaller shift of Si–H in silicon the wrong sign. All are lines of O, C, Si, Ge or As, so no metal's line was checked, and none was measured at a lone defect in a bulk crystal. They are of the same bond at a surface, at an interface or in a film, where its strain, screening and charge differ. Our shift was too large in 13 of the 14 where our defect was charged (mostly O–H), and too small in 15 of the 22 where it was neutral. On 6 shifts between two forms of a guest, mostly in heavily doped or implanted samples, r²SCAN's mean miss was 2.55 eV (89%), with every sign right. Most of that miss is from two shifts in SiO₂ between forms of opposite charge, which it made about 2.5 times too large.", "known_error": "In our tests in r²SCAN, a cell about twice as large moved 35 shifts at 16 charged defects by a mean 0.02 eV (1.5% of their mean size) and at most 0.08, and 12 shifts at 6 neutral ones by a mean 0.04 eV (6%) and at most 0.15, at a deep defect in silicon. A cutoff of 600 eV with harder PAW files for the light elements moved 20 shifts by a mean 0.01 eV (0.7%). Like atoms' core levels in the perfect cells differ by up to 0.04 eV, and mostly by under 0.01, so a shift of under 0.1 eV means little. Searching 61 defects again, with three times the random moves, found a lower state at 7 of their 183 stable charges (4%).", "notes": ["In the search for starts, another spin was too close to this closed shell to tell which is lower.", "Of the reference Pt_Si(0): In the search for starts, another spin was too close to this closed shell to tell which is lower.", "With one k-point, atoms that should be alike beside a deep defect in silicon can differ in their places and shifts, and the most shifted of them is the one given. ", "In our tests on a few gas molecules, the frozen core of this PAW file for Si made Si 2p shifts about 10% larger than all-electron ΔSCF's in PySCF with bonds to F or Cl, and about 20% with bonds to O."], "run_times": ["r²SCAN relaxation in VASP, with core levels and a triplet's single point, 3 runs (216 atoms): 973 to 1,546 s each on 16 vCPUs (AMD EPYC, Intel Xeon).", "r²SCAN relaxation of the perfect cell in VASP, with core levels (216 atoms): 643 s on 16 vCPUs (AMD EPYC).", "r²SCAN single point in VASP, and its Bader charges in critic2 (216 atoms): 1,472 s on 16 vCPUs (AMD EPYC).", "r²SCAN single points without a core hole and with each, in VASP, from a semilocal warm-up, 4 runs (216 atoms): 589 to 4,182 s each on 16 vCPUs (AMD EPYC, Intel Xeon).", "HSE06 single point without a core hole, in VASP, from a semilocal warm-up, 3 runs (216 atoms): 1,165 to 1,616 s each on 16 vCPUs (AMD EPYC, Intel Xeon).", "HSE06 single point with a core hole, in VASP, from a semilocal warm-up, 4 runs (216 atoms): 1,392 to 2,173 s each on 16 vCPUs (AMD EPYC, Intel Xeon).", "PBEsol single points without a core hole and with each, in VASP, from a semilocal warm-up, 3 runs (216 atoms): 281 to 1,105 s each on 16 vCPUs (AMD EPYC, Intel Xeon).", "PBEsol single point without a core hole, in VASP, from a semilocal warm-up (216 atoms): 143 s on 16 vCPUs (Intel Xeon)."]}